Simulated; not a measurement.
{"formula": "Tl2NiVF6", "space_group": "Fm-3m", "property": "orbital make-up of the electronic states", "method": {"name": "r²SCAN+U (U = 2.4 eV on Ni and 1 eV on V), with Löwdin's projections of the states", "program": "our DFT code", "known_error": "In our tests on eleven compounds of Cr to Ni, VASP's U, which acts on other orbitals than our DFT code's, gave the d states 1 to 9 points more of the valence edge, in one made the lowest empty state another band's, and moved the d states' centre up by up to 0.4 eV and the anion's p down by up to 0.6 in the five where those were compared, while another choice of orbitals often changes a share by 10 to 60% of itself."}, "notes": ["Our DFT code projects the states on free atoms' orbitals, made orthogonal by Löwdin's method, and our own script averages over energy, so counts and shares are approximate.", "A shell's centre is the mean energy of the middle 80% of its filled states, over all its element's atoms, and its marks are the means around their 10% and 90% points. Its count includes its share of the bonds, so a formally empty shell has one too.", "What a shell has below the lowest energy that is counted, as in the 2s bands of N, O and F, is left out, so its count can be short.", "Energies are from the valence-band top, and states are counted down to −12 eV, or −17 for Tl 6s. A shell may have gaps between its marks, so its centre is a mean and needn't be a level. Weight in a distant band can pull a mark far out, and the centre too.", "The U lowers the filled states of the shell that it acts on and raises the empty ones, so these figures depend on its size.", "The shares of the highest filled and the lowest empty state are means over any states that are degenerate with them. Those within 0.3 eV can differ, since a flatter band nearby can outweigh that state.", "The rest of the states lies in shells that aren't named, such as most elements' outer s, or in no orbital, as between the atoms. Most metals' empty p shells aren't projected on, so their neighbours' counts and shares take in part of that weight.", "These states are calculated without spin–orbit coupling, which would split Tl 6p.", "The remaining notes are on the crystal's structure and ground state.", "In our tests on five chlorides and bromides, the gap in r²SCAN with a U was up to 1.5 eV too narrow. We have tested no fluoride, whose gap may be several eV too narrow.", "With spin–orbit coupling a gap in r²SCAN+U is usually too narrow, so it needn't be nearer the real one than the gap without.", "r²SCAN+U can choose the wrong magnetic order, or give one to a crystal that really has none."], "caution": "The crystal's structure or ground state is in some doubt; see the notes after the results.", "values": {"filled_shells": {"Tl 6s": {"electrons_per_atom": 1.9, "centre_eV": -4.46, "lower_mark_eV": -7.5, "upper_mark_eV": -2.8}, "Tl 6p": {"electrons_per_atom": 0.5, "centre_eV": -6.09, "lower_mark_eV": -7.3, "upper_mark_eV": -3.9}, "Ni 3d": {"electrons_per_atom": 8.1, "centre_eV": -4.96, "lower_mark_eV": -7.9, "upper_mark_eV": -3.6}, "V 3d": {"electrons_per_atom": 3.4, "centre_eV": -0.66, "lower_mark_eV": -6.3, "upper_mark_eV": 0.0}, "F 2p": {"electrons_per_atom": 5.7, "centre_eV": -5.83, "lower_mark_eV": -7.5, "upper_mark_eV": -4.2}}, "shares_within_0.3_eV_of_the_valence_band_top_percent": {"V 3d": 91, "F 2p": 8}, "shares_within_0.3_eV_of_the_conduction_band_bottom_percent": {"Ni 3d": 81, "Tl 6p": 8, "F 2p": 5, "V 3d": 2, "the rest": 5}, "shares_of_the_highest_filled_state_percent": {"V 3d": 90, "F 2p": 10}, "shares_of_the_lowest_empty_state_percent": {"Ni 3d": 53, "Tl 6p": 33, "F 2p": 1, "the rest": 12}, "other_spins_edge_below_the_valence_band_top_eV": 2.59, "other_spins_edge_above_the_conduction_band_bottom_eV": 0.23, "top_and_bottom_have_opposite_spins": true}, "structure": {"cell": {"a": 8.282}, "sites": [["Tl", "8c", 0.25, 0.25, 0.25], ["Ni", "4a", 0, 0, 0], ["V", "4b", 0.5, 0.5, 0.5], ["F", "24e", 0.2452, 0, 0]], "relaxed_in": "r²SCAN+U (U = 2.4 eV on Ni and 1 eV on V)", "starting_structure": "a calculated one from the Alexandria database"}, "ground_state": {"method": "r²SCAN+U", "program": "our DFT code", "energy_above_hull_meV_per_atom": 47, "magnetic_order": "ferromagnetic"}, "notes_on_the_results": {"notes": ["The remaining notes are on the crystal's structure and ground state.", "The lowest calculated mixture of competing phases rests on the fitted energy of Ni, with which that metal's compounds are usually off by 0.1 eV for each of its atoms, and seldom by over 0.3. Alloys and other metal-rich compounds of Ni are left out in r²SCAN+U, and one of them might lower the mixture."]}, "run_times": {"this_property": ["Our DFT code, r²SCAN+U single point with density of states (10 atoms, 6×6×6 k-mesh, 12×12×12 k-mesh for the density of states, spin-polarised): 19 s on 16 vCPUs (Intel Xeon)."]}}